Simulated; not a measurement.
{"formula": "SrCu2O3", "space_group": "Cmmm", "property": "a calculation that gave no result", "of": {"calculation": "a search for hops in a learned potential", "settings": {"ion": "Sr", "by": "interstitial"}}, "method": {"name": "a search for hops in a learned potential, for the crystal as relaxed in r²SCAN", "program": "UPET 0.3.1, and the DFT code"}, "notes": ["The remaining notes are on the crystal's structure and ground state.", "The measured crystal that matches it was made under high pressure, and may be only metastable at normal pressure.", "r²SCAN can choose the wrong magnetic order, or give one to a crystal that really has none."], "caution": "The crystal's structure or ground state is in some doubt; see the notes after the results.", "structure": {"cell": {"a": 3.92, "b": 11.526, "c": 3.504}, "sites": [["Sr", "2a", 0, 0, 0], ["Cu", "4j", 0, 0.3347, 0.5], ["O", "2c", 0.5, 0, 0.5], ["O", "4j", 0, 0.1703, 0.5]], "relaxed_in": "r²SCAN", "starting_structure": "a calculated one from the Materials Project"}, "ground_state": {"method": "r²SCAN", "program": "dft", "energy_above_hull_meV_per_atom": 8, "magnetic_order": "antiferromagnetic"}, "notes_on_the_results": {"notes": ["No barrier is given for interstitial Sr, since the search in the learned potential failed to reach the saddle of a hop that may decide the barrier. So DFT had no sound path to calculate. The search ran in the learned potential PET-OMat, in a supercell of 96 atoms that repeats every 10.5 Å, with the crystal's lattice held. The interstitial and its saddles were then relaxed again in a cell of 288 atoms (15.6 Å), whose energies are given. The potential has no notion of charge. The interstitial is at (0.00, 0.31, 0.12), with 5 O at 2.33 to 2.64 Å and 3 Cu at 2.75 to 3.03 Å (1 atom of Cu has moved 2.3 Å). Energies are counted from the interstitial's lowest form. The lowest hops are one of 2.59 Å, with its saddle at 1.40 eV; one of 3.92 Å along a, at 1.41 eV; one in which 2 atoms move together, by 2.94 and 2.94 Å, at 2.09 eV; another in which 2 atoms move together, by 2.94 and 2.94 Å, at 2.10 eV; one in which 2 atoms move together, by 3.64 and 2.94 Å, at 2.13 eV. Of 21 candidate hops, 6 were followed to a saddle. As the potential relaxes them, without DFT, the hops that it followed to a saddle cross the crystal along a at 1.40 eV, which is at best an upper limit. That figure doesn't count as a value. Halfway along, and roughly relaxed by the potential in the smaller cell, one hop whose saddle wasn't reached lies at 0.01 eV. The search broke down there, so that is no result. Its band had its highest image at 2.73 eV when given up, which is no result either. Every barrier, place, length and energy here, but the perfect crystal's, comes from structures that the learned potential relaxed and DFT didn't. Fixed settings of the search for hops, unless a run says otherwise: BFGS relaxes the defect's forms to 0.015 eV/Å or for 150 steps, whichever comes first. Each hop is first relaxed halfway along, in up to 5 of the roomiest ways past the atoms in between. Only hops that may bear on a barrier, and a few more, get a band, by one of those ways. Another way gets one only if its middle lies below that band's top, so a lower way can be missed. A band starts with 5 to 9 images between its ends, and has springs of 1 eV/Å² and the improved tangent. FIRE moves it to 0.3 eV/Å or for 25 steps, and then, with its top image climbing and looser limits for the others, to 0.04 eV/Å or for 80 steps. A band that passes a resting place is split there. A top image that hasn't settled is then moved on its own, by BFGS. A hop is given up if its ends relax to other places, if over 0.12 eV/Å is left on its top image, or if an atom jumps over 2.2 Å between images. In a larger cell BFGS relaxes each form and saddle to 0.01 eV/Å or for 110 steps, with a saddle kept from moving along its unstable mode, or along its band if none is found. It counts as lost there if its fastest atom's distance to one of its 4 nearest neighbours changes by over 0.3 Å. Any band still running 120 minutes into the search is stopped, and so is any relaxation at 180 minutes. Fixed settings of the denser bands in PET-OMat: up to 12 hops that still have no saddle, and may decide the easiest path or the barrier that was asked for, get such bands from two starts, and keep the lower. Those have 7 to 35 images between their ends, whatever number the run has set, and springs of 5 eV/Å². FIRE moves them whole for up to 250 steps, and only then do their top images climb, by BFGS. They are given up 220 minutes into the search, and in this potential the search's other two limits on time are 180 minutes longer than usual. Within one search, any second potential only recalculates the energies, with no atom moved, and its figures aren't given here.", "The remaining notes are on the crystal's structure and ground state.", "The crystal's relaxation began in space group Pmmn with 12 atoms in the primitive cell, and ended within 0.03 Å of the higher symmetry of space group Cmmm.", "Without a U, the gap in r²SCAN of a compound with moments on an open d shell can be several times too narrow."]}, "run_times": {"this_calculation": ["The learned potential PET-OMat, relaxations and nudged elastic bands for an interstitial's hops, then single points of the smaller cell in MACE-MPA-0 (97 atoms, at least 6 paths, minima and saddles relaxed again with 289 atoms): 3.9 h on 16 vCPUs (AMD EPYC)."]}}